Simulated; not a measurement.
{"formula": "La5Rh2Sb", "space_group": "I4/mcm", "property": "Bader charges", "method": {"name": "r²SCAN, with Bader's analysis of the density", "program": "our DFT code", "known_error": "In our tests on over 100 crystals, our DFT code's and VASP's mean charges of an element differed by 0.01 e in the median, and by about 0.3 e at most, in perchlorates, where our DFT code's match a calculation with all the electrons."}, "notes": ["A Bader charge is not an oxidation state: in a salt it's usually smaller, and in an alloy it also counts how the atoms share the space.", "Our own script averages the atoms' charges, and gives any maximum of the density on a bond between two like atoms of a non-metal or metalloid to those atoms.", "Electrons between the atoms, as in an electride, count as an atom's unless the density has a maximum there.", "The values leave out spin–orbit coupling."], "caution": "The crystal's structure or ground state is in some doubt; see the notes after the results.", "values": {"mean_charges_e": {"La": 1.11, "Rh": -1.87, "Sb": -1.81}, "mean_basin_volumes_Å3": {"La": 26.1, "Rh": 29.8, "Sb": 41.7}}, "structure": {"cell": {"a": 8.168, "c": 13.892}, "sites": [["La", "4c", 0, 0, 0], ["La", "16l", 0.1579, 0.6579, 0.1353], ["Rh", "8h", 0.3559, 0.8559, 0], ["Sb", "4a", 0, 0, 0.25]], "relaxed_in": "r²SCAN", "starting_structure": "a calculated one, made by putting other elements into a structure from the Materials Project or the Crystallography Open Database and relaxing it with the learned potential PET-OMat"}, "ground_state": {"method": "r²SCAN", "program": "our DFT code", "energy_above_hull_meV_per_atom": 34, "magnetic_order": "ferromagnetic", "kind_of_order_is_decided_in_this_method": false}, "notes_on_the_results": {"notes": ["The remaining notes are on the crystal's structure and ground state.", "The magnetic order is undecided, since the lowest states are too close to rank with confidence. DFT often gives a metal weak moments that the real one lacks, so this one's may not be real."]}, "run_times": {"this_property": ["Our DFT code, r²SCAN single point with Bader charges (16 atoms, 200 k-points, spin-polarised): 57 s on 16 vCPUs (AMD EPYC)."]}}